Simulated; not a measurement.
{"case": "Al in place of Si at the interface of TiN(111) on Si(111)", "method": "The results below are calculated by density functional theory, and not measured. Each follows the name of its functional. The learned potential PET-MAD relaxed 177 starting structures. From its lowest and displacements of the best, r²SCAN in our DFT code (PAW, 500 eV, Gaussian smearing of 0.1 eV) relaxed 15 to 0.02 eV/Å on a shifted 3×3 k-mesh, and gave the listed sites' values on 6×6. The slab has a dipole correction. Its two ends are held, at the distance that PET-MAD's relaxation or else the clean cell gave, unless r²SCAN's stress across it was over 0.3 GPa and so reset that. HSE06, also in our DFT code, ran on the whole cell at r²SCAN's structures. Its value is its difference from r²SCAN on 4×4, added to r²SCAN's. Taking that on 3×3 instead moves the energies and shifts that are given by up to 0.01 eV. For 3 of HSE06's sites our DFT code warned that a state with a gap or unpaired electrons might lie lower, which wasn't pursued. Band edges are the bulk crystal's in the same functional, placed in the cell by the potential at its atoms. For the lower density, only each region's lowest site, and any undistorted rival of a distorted one, were relaxed again by r²SCAN in a wider cell, with spin where they had it and values on 3×3. The meshes leave a change of under about 0.03 eV between the densities unresolved. A site has spin only where a moment is given. Nothing has spin–orbit coupling.", "check_against_measurements": "This method failed its check against measurements: r²SCAN missed 14 segregation and partition energies at silicides and germanides by 0.46 eV (root mean square), against 0.28 eV for guessing zero, though nearly all of those rest on one study each and about half weren't at equilibrium. Its shifts at the lowest site missed 22 measured changes in the effective barrier, mostly at unknown densities of dopant, by 0.26 eV, against 0.29 eV for guessing no change, and had the right sign for only 11 of the 15 that were 0.1 eV or more. No measurement tested the segregation energy from the semiconductor's interior, which site is lowest, the barriers themselves, or any value in HSE06 or at the lower density.", "numerical_checks": "In 24 cases at contacts, r²SCAN single points in VASP came within 0.08 eV of our DFT code's for one segregation energy each and any shift, and a finer k-mesh moved those by up to 0.04 eV. A longer search found no lower site for that energy but for a form of Se in Si that only a dense sheet can take. A slab thinner by a fifth moved four dopants' energies at one contact by up to 0.07 eV from the semiconductor's interior and 0.13 eV from the metal's.", "limits": "This is one ordered interface at 0 K, with one dopant atom in each cell. It has no steps, dislocations, vacancies, clusters or second phases, which can dominate a real sample, and nothing tests whether so much of the dopant would dissolve.", "interface": "Calculated figures here are r²SCAN's, unless another method is named. TiN (rock salt, space group Fm-3m, with a = 4.23 Å before straining) is laid with its (111) face on Si(111), and its [−1 1 0] direction along the semiconductor's [2 1 −3]. The semiconductor has r²SCAN's own lattice, and the contact is strained to fit it, by −2.8% both along that direction and across it. That leaves it under a mean compression of 12.0 GPa, which a relaxed film lacks. That stress raises a dopant's energy inside the contact by about 0.38 eV for each 5 Å³ that it adds, and does the opposite for one that shrinks the crystal. This orientation was picked because it fits a small cell, and needn't be the one in which a real film grows. The Si ends in a plane of 4 Si. The next plane has 7 Ti, and the one over it 7 N. The bonds from the semiconductor to the contact, up to 1.2 times the sum of the covalent radii, are 19 Si–Ti of 2.48 to 3.10 Å. The slab has 29 Å of the semiconductor under 16 Å of the contact. The contact's far face is held on the strained crystal's sites, and is bare. Hydrogen closes every bond of the semiconductor's far face. The learned potential PET-MAD searched over where the contact begins and how the two lie, and r²SCAN relaxed 2 of its lowest structures. The lowest of those was taken, with chemical potentials in the middle of their range. Short anneals with that potential then found no lower arrangement of the same atoms, and in r²SCAN another is only 0.12 eV higher. The search may have missed a lower structure, and kept only abrupt ones, so any mixing or further reaction of the two crystals is left out. The structure wasn't compared with a measured one.", "definitions": "The segregation energy is that of the cell with Al on the lowest site found at the interface, less that with it on the lowest found in one side's interior, both in place of Si. It is negative where the dopant prefers the interface, which reaches from about 4.6 Å under the boundary to 4.1 Å over it. The boundary is the height at which Si, below, meets TiN. The energies in sites count from that lowest site at the interface. Every cell is neutral and has one dopant, so in an interior too the dopants form a sheet. Its carriers can pass to the other side, 1 to 2 nm away, so that reference isn't a bulk crystal's at a set Fermi level. The shift is the doped cell's barrier for electrons less the clean cell's, from the electrostatic potential at the deep atoms of each side, so that it includes any band bending in the first 1 to 2 nm. The barrier for holes changes by as much the other way. A barrier lies between the Fermi level and a band edge of bulk Si, and is negative where the Fermi level is in that band. Al was also tried as an interstitial, with DFT only where the potential put that near the lowest. Sites that replace different atoms are compared at the chemical potentials that the crystals Si and TiN set. It wasn't tried in place of Ti or N, where it may lie lower.", "warnings": ["Some of these results are doubtful; see the notes after them."], "dopant_density_in_1e14_per_cm2": 1.95, "segregation_energy_eV": {"from the interior of Si": {"r2SCAN": -1.2, "HSE06": -1.36}}, "electron_barrier_shift_eV": {"r2SCAN": 0.11, "HSE06": 0.13}, "lowest_site_at_the_interface": {"relaxed_in": "r2SCAN", "place": "the second atomic layer of Si", "sort": "in place of Si", "height_over_the_boundary_A": -1.4, "neighbours": "4 Si at 2.40 to 2.50 Å and 2 Ti at 2.82 to 2.94 Å", "replaces_atom": 83}, "barriers_eV": {"r2SCAN": {"clean": {"for electrons": 0.13, "for holes": 0.65}, "doped": {"for electrons": 0.24, "for holes": 0.54}}, "HSE06": {"clean": {"for electrons": 0.26, "for holes": 0.89}, "doped": {"for electrons": 0.39, "for holes": 0.76}}}, "at_a_lower_density_in_r2SCAN": {"dopant_density_in_1e14_per_cm2": 0.65, "segregation_energy_eV": {"from the interior of Si": -1.03}, "electron_barrier_shift_eV": 0.03, "neighbours_at_the_interface": "4 Si at 2.41 to 2.49 Å and 2 Ti at 2.79 to 2.91 Å"}, "sites": [{"relaxed_in": "r2SCAN", "place": "the interior of Si", "sort": "in place of Si", "height_over_the_boundary_A": -14.1, "neighbours": "4 Si at 2.40 to 2.43 Å", "replaces_atom": 36, "counts_as_the_interface": false, "energy_eV": {"r2SCAN": 1.2, "HSE06": 1.36}, "raises_the_upper_ends_levels_against_the_lowers_by_eV": {"r2SCAN": -0.72}}, {"relaxed_in": "r2SCAN", "place": "the sixth atomic layer of Si", "sort": "in place of Si", "height_over_the_boundary_A": -7.8, "neighbours": "4 Si at 2.39 to 2.43 Å", "replaces_atom": 40, "counts_as_the_interface": false, "energy_eV": {"r2SCAN": 1.0}, "raises_the_upper_ends_levels_against_the_lowers_by_eV": {"r2SCAN": -0.63}}, {"relaxed_in": "r2SCAN", "place": "the third atomic layer of Si", "sort": "in place of Si", "height_over_the_boundary_A": -3.7, "neighbours": "4 Si at 2.40 to 2.55 Å", "replaces_atom": 70, "counts_as_the_interface": true, "energy_eV": {"r2SCAN": 0.3, "HSE06": 0.29}, "electron_barrier_shift_eV": {"r2SCAN": 0.42, "HSE06": 0.52}}, {"relaxed_in": "r2SCAN", "place": "the second atomic layer of Si", "sort": "in place of Si", "height_over_the_boundary_A": -1.4, "neighbours": "4 Si at 2.40 to 2.50 Å and 2 Ti at 2.82 to 2.94 Å", "replaces_atom": 83, "counts_as_the_interface": true, "energy_eV": {"r2SCAN": 0.0, "HSE06": 0.0}, "electron_barrier_shift_eV": {"r2SCAN": 0.11, "HSE06": 0.13}}, {"relaxed_in": "r2SCAN", "place": "the first atomic layer of Si", "sort": "in place of Si", "height_over_the_boundary_A": -1.4, "neighbours": "3 Si at 2.37 Å and 3 Ti at 2.84 to 2.89 Å", "replaces_atom": 72, "counts_as_the_interface": true, "energy_eV": {"r2SCAN": 0.67}, "electron_barrier_shift_eV": {"r2SCAN": 0.09}}], "change_in_an_electrons_potential_energy": {"about": "In r²SCAN, with the dopant on that lowest site: the median over the other atoms in slices of 4 Å, against the deep atoms of Si.", "height_over_the_boundary_A": [-29, -26, -22, -18, -14, -11, -6, -2, 2, 6, 10, 13, 17], "eV": [0.0, 0.0, 0.0, 0.0, 0.0, 0.0, 0.01, -0.01, -0.1, -0.1, -0.11, -0.11, -0.1]}, "structures": {"about": "Cartesian positions in Å, both relaxed in r²SCAN. The doped one has the lowest site at the interface, and began from PET-MAD's relaxed structure. Atoms count from 1.", "cell": [[7.6993, 0.0, 0.0], [-3.8496, 6.6678, 0.0], [0.0, 0.0, 61.5671]], "boundary_z": 37.8, "held_atoms": [1, 2, 8, 9, 15, 16, 22, 23, 29, 30, 31, 32, 139, 140, 146, 147, 153, 154, 160, 161, 167, 168, 174, 175, 181, 182], "clean": ["Si -1.911 3.330 7.996", "Si 0.014 4.441 8.755", "Si 0.014 4.441 11.110", "Si 1.939 5.553 11.898", "Si 1.939 5.553 14.255", "Si -3.836 6.665 15.040", "Si -3.835 6.665 17.398", "Si -3.836 6.663 7.995", "Si 1.939 1.107 8.754", "Si 1.939 1.107 11.108", "Si 3.863 2.219 11.896", "Si 3.863 2.219 14.253", "Si -1.911 3.331 15.036", "Si -1.911 3.331 17.392", "Si 1.939 3.330 7.995", "Si 3.864 4.441 8.755", "Si 3.864 4.441 11.110", "Si -1.911 5.553 11.896", "Si -1.911 5.554 14.253", "Si 0.013 6.665 15.040", "Si 0.014 6.666 17.398", "Si 0.014 6.663 7.995", "Si 5.788 1.107 8.755", "Si 5.789 1.107 11.110", "Si 0.014 2.219 11.896", "Si 0.015 2.219 14.253", "Si 1.938 3.331 15.040", "Si 1.939 3.331 17.398", "H -1.911 3.330 6.501", "H -3.837 6.663 6.500", "H 1.939 3.331 6.500", "H 0.015 6.663 6.500", "Si 1.938 1.109 18.187", "Si 1.938 1.109 20.546", "Si 3.864 2.221 21.331", "Si 3.865 2.220 23.691", "Si -1.912 3.333 24.484", "Si -1.912 3.333 26.846", "Si 0.015 4.439 27.637", "Si 0.018 4.433 30.005", "Si 1.936 5.556 30.793", "Si 0.012 4.442 18.182", "Si 0.011 4.442 20.539", "Si 1.938 5.555 21.312", "Si 1.939 5.555 23.663", "Si -3.846 6.663 24.465", "Si 3.848 6.663 26.821", "Si 1.938 1.111 27.540", "Si 1.938 1.110 29.868", "Si 3.809 2.211 30.743", "Si 5.788 1.111 18.182", "Si 5.789 1.112 20.539", "Si 0.013 2.222 21.331", "Si 0.013 2.223 23.691", "Si 1.939 3.342 24.465", "Si 1.942 3.348 26.821", "Si 3.865 4.449 27.636", "Si 3.868 4.456 30.005", "Si -1.897 5.608 30.743", "Si 3.865 4.442 18.182", "Si 3.866 4.441 20.538", "Si -1.912 5.554 21.331", "Si -1.913 5.553 23.691", "Si 0.021 6.660 24.465", "Si 0.024 6.655 26.821", "Si 5.781 1.110 27.636", "Si 5.774 1.110 30.004", "Si 0.049 2.180 30.742", "Si 1.937 5.555 33.165", "Si 3.858 6.610 34.021", "Si 3.922 6.461 36.449", "Si 1.936 1.115 36.683", "Si 3.773 2.203 33.105", "Si -1.910 3.332 33.421", "Si -1.905 3.336 35.663", "Si -0.394 4.580 36.804", "Si -1.881 5.643 33.105", "Si 3.912 0.023 34.022", "Si 4.013 0.159 36.452", "Si 6.113 1.404 36.805", "Si 0.076 2.149 33.105", "Si 1.893 3.363 34.018", "Si 1.743 3.393 36.445", "Si 3.962 4.020 36.806", "Ti 3.605 5.262 38.921", "N 2.519 3.963 40.047", "Ti -3.011 6.507 41.249", "N 3.597 5.233 42.515", "Ti 1.944 1.108 43.772", "Ti -1.311 6.214 38.778", "N -2.448 4.926 40.009", "Ti 3.592 0.783 41.248", "N -1.355 6.189 42.514", "Ti 4.693 2.064 43.785", "Ti 0.290 1.373 38.782", "N 6.882 0.182 40.045", "Ti 1.399 2.698 41.246", "N 0.291 1.425 42.514", "Ti 2.498 3.967 43.786", "Ti -1.909 3.331 38.760", "N 4.681 2.066 40.009", "Ti -0.823 4.609 41.248", "N -1.908 3.332 42.514", "Ti 0.297 5.865 43.787", "Ti 5.212 0.473 38.919", "N 0.276 5.850 40.044", "Ti 6.361 1.752 41.253", "N 5.241 0.480 42.514", "Ti -0.258 3.012 43.783", "Ti 2.996 2.408 38.779", "N 1.943 1.107 40.035", "Ti 4.143 3.628 41.252", "N 3.041 2.379 42.513", "Ti -2.451 4.917 43.781", "Ti 0.857 4.257 38.918", "N -0.256 3.001 40.008", "Ti 1.945 5.551 41.268", "N 0.836 4.280 42.513", "Ti 6.890 0.153 43.786", "N -3.008 6.507 45.005", "Ti 3.041 2.379 46.240", "N 3.590 0.790 45.004", "Ti -1.909 3.332 46.237", "N 1.393 2.694 45.005", "Ti 3.591 5.236 46.234", "N -0.808 4.598 45.009", "Ti 5.241 0.476 46.236", "N 6.342 1.742 45.008", "Ti 0.841 4.287 46.236", "N 4.143 3.649 45.008", "Ti -1.358 6.190 46.237", "N 1.942 5.553 45.011", "Ti 0.294 1.428 46.236", "N 1.941 1.106 47.491", "Ti 4.136 3.645 48.747", "N 3.040 2.377 49.983", "Ti -2.461 4.918 51.227", "N 4.139 3.647 52.426", "Ti -1.360 6.188 53.822", "N -2.460 4.918 55.067", "N 4.692 2.060 47.491", "Ti -0.814 4.600 48.747", "N -1.909 3.329 49.983", "Ti 0.290 5.870 51.227", "N -0.810 4.600 52.426", "Ti 5.239 0.473 53.822", "N 0.289 5.871 55.067", "N 2.490 3.965 47.490", "Ti -3.014 6.505 48.748", "N 3.591 5.235 49.983", "Ti 1.939 1.107 51.224", "N -3.009 6.504 52.427", "Ti 3.039 2.378 53.822", "N 1.939 1.108 55.067", "N 0.291 5.869 47.490", "Ti 6.335 1.739 48.748", "N 5.238 0.473 49.984", "Ti -0.258 3.011 51.227", "N 6.339 1.743 52.427", "Ti 0.839 4.283 53.822", "N -0.261 3.013 55.067", "N -0.259 3.012 47.489", "Ti 1.936 5.551 48.750", "N 0.839 4.281 49.984", "Ti 6.890 0.154 51.225", "N 1.940 5.552 52.426", "Ti 0.289 1.425 53.822", "N 6.889 0.155 55.067", "N -2.460 4.917 47.491", "Ti 3.586 0.788 48.744", "N -1.360 6.186 49.983", "Ti 4.690 2.057 51.226", "N 3.590 0.790 52.428", "Ti -1.910 3.331 53.822", "N 4.689 2.060 55.067", "N 6.892 0.153 47.489", "Ti 1.386 2.692 48.747", "N 0.289 1.426 49.983", "Ti 2.491 3.966 51.227", "N 1.390 2.695 52.426", "Ti 3.589 5.236 53.822", "N 2.489 3.965 55.067"], "doped": ["Si -1.911 3.330 7.906", "Si 0.014 4.441 8.666", "Si 0.022 4.439 11.021", "Si 1.948 5.550 11.808", "Si 1.954 5.548 14.165", "Si -3.820 6.660 14.952", "Si -3.813 6.658 17.310", "Si -3.836 6.663 7.905", "Si 1.939 1.107 8.664", "Si 1.947 1.105 11.019", "Si 3.872 2.216 11.807", "Si 3.878 2.214 14.164", "Si -1.895 3.326 14.948", "Si -1.889 3.324 17.304", "Si 1.939 3.330 7.905", "Si 3.864 4.441 8.666", "Si 3.872 4.439 11.021", "Si -1.902 5.551 11.807", "Si -1.896 5.549 14.164", "Si 0.029 6.660 14.952", "Si 0.036 6.658 17.310", "Si 0.014 6.663 7.905", "Si 5.788 1.107 8.666", "Si 5.797 1.105 11.021", "Si 0.023 2.216 11.807", "Si 0.029 2.214 14.163", "Si 1.954 3.325 14.951", "Si 1.961 3.323 17.308", "H -1.911 3.330 6.411", "H -3.837 6.663 6.410", "H 1.939 3.331 6.410", "H 0.015 6.663 6.410", "Si 1.961 1.102 18.098", "Si 1.968 1.100 20.457", "Si 3.894 2.211 21.244", "Si 3.901 2.208 23.604", "Si -1.875 3.322 24.394", "Si -1.868 3.321 26.756", "Si 0.060 4.425 27.553", "Si 0.071 4.415 29.924", "Si 1.990 5.549 30.702", "Si 0.035 4.434 18.093", "Si 0.041 4.432 20.450", "Si 1.968 5.544 21.225", "Si 1.975 5.542 23.577", "Si -3.807 6.650 24.377", "Si 3.894 6.647 26.733", "Si 1.982 1.093 27.462", "Si 1.990 1.089 29.794", "Si 3.871 2.188 30.655", "Si 5.811 1.103 18.094", "Si 5.818 1.102 20.451", "Si 0.043 2.212 21.243", "Si 0.049 2.211 23.603", "Si 1.977 3.328 24.381", "Si 1.985 3.331 26.738", "Si 3.910 4.433 27.551", "Si 3.918 4.435 29.921", "Si -1.846 5.583 30.665", "Si 3.887 4.434 18.093", "Si 3.894 4.431 20.450", "Si -1.882 5.544 21.240", "Si -1.876 5.541 23.598", "Si 0.056 6.646 24.376", "Si 0.065 6.639 26.732", "Si 5.826 1.096 27.535", "Si 5.826 1.094 29.897", "Si 0.092 2.158 30.653", "Si 2.000 5.534 33.072", "Si 3.921 6.592 33.941", "Si 3.992 6.446 36.382", "Si 1.992 1.126 36.707", "Si 3.838 2.184 33.015", "Si -1.848 3.307 33.387", "Si -1.857 3.295 35.637", "Si -0.440 4.607 36.842", "Si -1.822 5.614 33.032", "Si 3.971 0.001 33.934", "Si 4.025 0.145 36.375", "Si 6.122 1.346 36.784", "Si 0.136 2.131 33.013", "Si 1.960 3.339 33.900", "Al 1.694 3.481 36.380", "Si 4.035 3.978 36.818", "Ti 3.572 5.262 38.878", "N 2.502 3.968 40.045", "Ti -3.029 6.510 41.241", "N 3.586 5.241 42.512", "Ti 1.935 1.112 43.771", "Ti -1.339 6.216 38.786", "N -2.469 4.931 40.003", "Ti 3.583 0.791 41.247", "N -1.371 6.196 42.512", "Ti 4.684 2.069 43.786", "Ti 0.299 1.386 38.758", "N 6.872 0.186 40.027", "Ti 1.382 2.700 41.254", "N 0.280 1.430 42.511", "Ti 2.486 3.977 43.784", "Ti -1.922 3.333 38.777", "N 4.673 2.071 40.014", "Ti -0.835 4.617 41.259", "N -1.921 3.335 42.511", "Ti 0.284 5.867 43.786", "Ti 5.196 0.478 38.924", "N 0.258 5.859 40.051", "Ti 6.350 1.758 41.246", "N 5.229 0.485 42.515", "Ti -0.267 3.017 43.785", "Ti 3.007 2.414 38.785", "N 1.929 1.120 40.031", "Ti 4.127 3.638 41.244", "N 3.032 2.386 42.513", "Ti -2.463 4.920 43.782", "Ti 0.833 4.278 38.939", "N -0.266 3.008 40.008", "Ti 1.933 5.559 41.268", "N 0.825 4.286 42.513", "Ti 6.882 0.162 43.784", "N -3.017 6.511 45.004", "Ti 3.032 2.384 46.240", "N 3.581 0.795 45.005", "Ti -1.916 3.337 46.235", "N 1.386 2.698 45.005", "Ti 3.584 5.238 46.234", "N -0.818 4.603 45.009", "Ti 5.233 0.478 46.234", "N 6.333 1.748 45.008", "Ti 0.832 4.290 46.235", "N 4.133 3.653 45.008", "Ti -1.367 6.195 46.236", "N 1.933 5.560 45.010", "Ti 0.283 1.431 46.237", "N 1.934 1.110 47.490", "Ti 4.128 3.648 48.747", "N 3.035 2.379 49.984", "Ti -2.465 4.919 51.227", "N 4.136 3.649 52.427", "Ti -1.360 6.188 53.823", "N -2.460 4.918 55.067", "N 4.686 2.063 47.490", "Ti -0.819 4.603 48.747", "N -1.915 3.332 49.984", "Ti 0.285 5.872 51.228", "N -0.813 4.602 52.427", "Ti 5.239 0.473 53.823", "N 0.289 5.871 55.067", "N 2.482 3.970 47.490", "Ti -3.019 6.510 48.748", "N 3.586 5.239 49.983", "Ti 1.935 1.110 51.224", "N -3.012 6.505 52.427", "Ti 3.039 2.378 53.823", "N 1.939 1.108 55.067", "N 0.284 5.873 47.490", "Ti 6.330 1.745 48.749", "N 5.234 0.475 49.983", "Ti -0.261 3.013 51.226", "N 6.336 1.744 52.427", "Ti 0.839 4.283 53.823", "N -0.261 3.013 55.067", "N -0.266 3.016 47.490", "Ti 1.931 5.553 48.750", "N 0.834 4.284 49.984", "Ti 6.885 0.156 51.227", "N 1.937 5.553 52.427", "Ti 0.289 1.425 53.823", "N 6.889 0.155 55.067", "N -2.466 4.921 47.491", "Ti 3.581 0.792 48.746", "N -1.365 6.188 49.984", "Ti 4.685 2.059 51.227", "N 3.588 0.791 52.428", "Ti -1.910 3.331 53.823", "N 4.689 2.060 55.067", "N 6.884 0.156 47.490", "Ti 1.382 2.695 48.748", "N 0.283 1.427 49.983", "Ti 2.486 3.967 51.226", "N 1.387 2.696 52.427", "Ti 3.589 5.236 53.823", "N 2.489 3.965 55.067"]}, "notes_on_the_results": {"warnings": ["A form of the main sites' sort that r²SCAN puts up to 0.5 eV lower was set aside, in which an atom beside Al bonds to one beside its copy in the next cell. Where such forms were tried in a wider cell of bulk-like Si, they didn't survive.", "In r²SCAN a site about halfway to the interior of Si differs from the like site there by −0.21 eV, so that reference depends on its depth or its neighbours.", "In r²SCAN the segregation energy from Si changes by +0.17 eV at the lower density, so the main value isn't a lone dopant's.", "1 of the relaxed structures had rearranged the cell in a way that also lowers the clean one, and was set aside. So the clean structure isn't the lowest of its composition."]}, "run_times": ["r²SCAN relaxation in our DFT code, 18 runs (182 atoms): 225 to 982 s each on 16 vCPUs (AMD EPYC).", "search of the dopant's sites with the learned potential PET-MAD (182 atoms): 593 s on 16 vCPUs (AMD EPYC).", "r²SCAN single point in our DFT code, 17 runs (182 atoms): 152 to 810 s each on 16 vCPUs (AMD EPYC).", "HSE06 single point in our DFT code, 4 runs (182 atoms): 499 to 750 s each on 60 vCPUs (AMD EPYC, Intel Xeon).", "HSE06 single point in our DFT code, 4 runs (182 atoms): 445 to 509 s each on 32 vCPUs (AMD EPYC).", "r²SCAN relaxation in our DFT code, 3 runs (546 atoms): 868 to 1,197 s each on 32 vCPUs (AMD EPYC).", "r²SCAN single point in our DFT code, 3 runs (546 atoms): 407 to 1,360 s each on 60 vCPUs (Intel Xeon).", "run in our DFT code that needed a larger machine (546 atoms): 1,697 s on 60 vCPUs (Intel Xeon).", "r²SCAN band edges of a bulk crystal in our DFT code, 2 runs (2 atoms): 5 s each on 16 vCPUs (AMD EPYC).", "HSE06 band edges of a bulk crystal in our DFT code (2 atoms): 7 s on 16 vCPUs (AMD EPYC)."]}